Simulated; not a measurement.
{"formula": "Sr2Np2O7", "space_group": "P2_1/m", "property": "band gap", "method": {"name": "HSE06, without phonons or spin–orbit coupling", "program": "dft", "known_error": "We have no test on such magnets, and in our tests on four magnetic dioxides of actinides HSE06 missed the measured gap by 0.3 eV on average."}, "notes": ["Whether the gap is direct is judged in the zone of the magnetic cell, which is twice as large as the crystal's primitive cell and folds its bands.", "Spin–orbit coupling, which is left out, splits a partly filled f shell, and may change this gap markedly.", "The remaining notes are on the crystal's structure and ground state.", "A partly filled 5f shell has several states in r²SCAN, and a calculation can end in one that is up to 0.1 eV per atom above the lowest, with another gap and another ranking of the magnetic orders.", "The ground state's moments on neptunium are the spins alone, without the orbital moments that spin–orbit coupling brings. The real moments on neptunium, and their order, may be quite different, or they may vanish.", "r²SCAN puts the filled 5f levels of neptunium too high and the empty ones too low, so the real gap may be much wider than r²SCAN's, as it was by 1.5 to 2 eV in our tests of three dioxides.", "r²SCAN can choose the wrong magnetic order, or give one to a crystal that really has none."], "caution": "The crystal's structure or ground state is in some doubt; see the notes after the results.", "structure": {"cell": {"a": 6.566, "b": 8.005, "c": 6.935, "beta": 110.72}, "sites": [["Sr", "2a", 0, 0, 0], ["Sr", "2e", 0.0151, 0.25, 0.4837], ["Np", "2d", 0.5, 0, 0.5], ["Np", "2e", 0.4881, 0.25, 0.9652], ["O", "2e", 0.172, 0.25, 0.8668], ["O", "2e", 0.4348, 0.25, 0.6061], ["O", "2e", 0.8112, 0.25, 0.0879], ["O", "4f", 0.1762, 0.522, 0.3974], ["O", "4f", 0.4572, 0.0459, 0.1725]], "relaxed_in": "r²SCAN", "starting_structure": "a guess, made by putting other elements into another crystal's structure, and relaxing or resizing it with learned potentials"}, "values": {"band_gap_eV": 2.97, "gap_type": "direct", "least_direct_gap_eV": 2.97, "band_gap_with_spin_orbit_eV": null}, "ground_state": {"method": "r²SCAN", "program": "dft", "energy_above_hull_meV_per_atom": 0, "band_gap_eV": 0.93, "band_gap_with_spin_orbit_eV": 0.76, "magnetic_order": "antiferromagnetic"}, "notes_on_the_results": {"notes": ["HSE06 with spin–orbit coupling isn't set up here for magnets. The change that the coupling makes in r²SCAN would leave a gap of 2.80 eV, but what it does to this partly filled shell there needn't hold in HSE06.", "The remaining notes are on the crystal's structure and ground state.", "The ground state's band edges weren't searched for again with spin–orbit coupling, so its gap with that may be too wide."]}, "run_times": {"this_property": ["HSE06 single point with band energies, 2 runs (44 atoms, 18 k-points, bands at 6 k-points, spin-polarised): 24 to 35 min each on 32 vCPUs.", "PBEsol+U single point, 2 runs (44 atoms, 4 k-points, spin-polarised): 69 s to 4.0 min each on 4 vCPUs.", "PBEsol+U search for the lowest filling of the orbitals (44 atoms, 4 k-points, spin-polarised, light settings): 15 min on 4 vCPUs (AMD EPYC).", "Together these used 33 vCPU-hours."]}}